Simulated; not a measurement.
{"formula": "C16H17ClO", "space_group": "P-1", "property": "Bader charges", "method": {"name": "r²SCAN+rVV10, with Bader's analysis of the density", "program": "our DFT code", "known_error": "In our tests on over 100 crystals, our DFT code's and VASP's mean charges of an element differed by 0.01 e in the median, and by about 0.3 e at most, in perchlorates, where our DFT code's match a calculation with all the electrons."}, "notes": ["Sites are numbered by element in the order of the structure's list, and are given only where an element's atoms differ by 0.05 e or more.", "A Bader charge is not an oxidation state: in a salt it's usually smaller, and in an alloy it also counts how the atoms share the space.", "Our own script averages the atoms' charges, and gives any maximum of the density on a bond between two like atoms of a non-metal or metalloid to those atoms.", "The remaining notes are on the crystal's structure and ground state.", "In a crystal of molecules, the gap in r²SCAN+rVV10 was typically 35 to 45% narrower than by G₀W₀ in our tests."], "values": {"mean_charges_e": {"C": 0.06, "H": 0.03, "O": -1.21, "Cl": -0.26}, "charges_of_unlike_sites_e": {"C1": 0.02, "C2": 0.01, "C3": -0.03, "C4": -0.04, "C5": 0.0, "C6": -0.01, "C7": 0.05, "C8": 0.02, "C9": -0.01, "C10": -0.04, "C11": -0.05, "C12": 0.02, "C13": -0.04, "C14": 0.02, "C15": 1.0, "C16": 0.0, "H1": 0.09, "H2": 0.01, "H3": 0.02, "H4": 0.05, "H5": 0.04, "H6": 0.02, "H7": 0.0, "H8": 0.0, "H9": 0.07, "H10": 0.04, "H11": -0.01, "H12": 0.0, "H13": 0.06, "H14": 0.03, "H15": 0.05, "H16": 0.07, "H17": 0.02}, "mean_basin_volumes_Å3": {"C": 9.1, "H": 6.3, "O": 19.4, "Cl": 29.9}}, "structure": {"cell": {"a": 5.174, "b": 9.329, "c": 12.633, "alpha": 92.87, "beta": 93.46, "gamma": 92.83}, "sites": [["C", "2i", -0.006, 0.1463, 0.1547], ["C", "2i", 0.0275, 0.8187, 0.6464], ["C", "2i", 0.0592, 0.2884, 0.6524], ["C", "2i", 0.0582, 0.2724, 0.4528], ["C", "2i", 0.0539, 0.7385, 0.2535], ["C", "2i", 0.0569, 0.7619, 0.4469], ["C", "2i", 0.1316, 0.2099, 0.2579], ["C", "2i", 0.1456, 0.1802, 0.0585], ["C", "2i", 0.1941, 0.3728, 0.2519], ["C", "2i", 0.1906, 0.3438, 0.0512], ["C", "2i", 0.2287, 0.385, 0.4494], ["C", "2i", 0.2885, 0.8184, 0.2573], ["C", "2i", 0.291, 0.8442, 0.447], ["C", "2i", 0.3477, 0.4318, 0.3516], ["C", "2i", 0.3319, 0.4027, 0.1526], ["C", "2i", 0.4071, 0.8725, 0.3534], ["H", "2i", 0.0396, 0.3029, 0.8216], ["H", "2i", 0.0385, 0.9699, 0.8402], ["H", "2i", 0.0208, 0.9328, 0.6297], ["H", "2i", 0.0068, 0.4236, 0.2443], ["H", "2i", 0.0004, 0.3908, 0.0443], ["H", "2i", 0.042, 0.1351, 0.9856], ["H", "2i", 0.198, 0.8089, 0.8545], ["H", "2i", 0.232, 0.8012, 0.6686], ["H", "2i", 0.2424, 0.3503, 0.6576], ["H", "2i", 0.2795, 0.4508, 0.5213], ["H", "2i", 0.3177, 0.1586, 0.2694], ["H", "2i", 0.3329, 0.1303, 0.0646], ["H", "2i", 0.3015, 0.3725, 0.984], ["H", "2i", 0.3641, 0.5492, 0.353], ["H", "2i", 0.3902, 0.884, 0.5214], ["H", "2i", 0.4089, 0.067, 0.6452], ["H", "2i", 0.4519, 0.6021, 0.6503], ["O", "2i", 0.4533, 0.5364, 0.8441], ["Cl", "2i", 0.4375, 0.8495, 0.1404]], "relaxed_in": "r²SCAN+rVV10", "starting_structure": "a measured one from the Crystallography Open Database"}, "ground_state": {"method": "r²SCAN+rVV10", "program": "our DFT code", "energy_above_hull_meV_per_atom": 146, "magnetic_order": "none"}, "notes_on_the_results": {"notes": ["The remaining notes are on the crystal's structure and ground state.", "Its volume ends 9% smaller than in the measured structure from which it began. The calculation leaves out thermal and zero-point expansion."]}, "run_times": {"this_property": ["Our DFT code, r²SCAN+rVV10 single point with Bader charges (70 atoms, 72 k-points): 36 s on 16 vCPUs (AMD EPYC)."]}}